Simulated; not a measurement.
{"series": "Exchange of OiPr in M(OiPr)4 with HF, in the gas", "what_changes": "the central atom, M", "about": "These values are gathered from the members' own records, and the series may have further members that aren't given here. A pair of members is compared in the methods that have both. The methods disagree on it if two put it in opposite orders, each by more than any stated margin, and it's otherwise too close to tell if one is within that margin. Signs are counted likewise. A percentage is null where the mean size is within the margin. Agreement between methods doesn't show that they're right.", "quantities": [{"quantity": "the reaction's enthalpy at 298 K, in kJ/mol", "methods_and_checks": ["Single points, in Gaussian bases, on PBE0-D3(BJ) structures, with shared vibrational and spin–orbit terms. CCSD(T) is in a triple-zeta basis, with MP2's correction to quadruple zeta. A member may never have been made. The check that follows covers only the members that are marked as within it. On 30 measured exchange enthalpies (nearly all the mean, per ligand, of replacing all of a centre's halides, methyls or hydrides with HF or water), ωB97M-V is off by a mean of 5 kJ/mol (11%), and passes the marks that were set beforehand."], "members": [{"member": "Ti(OiPr)4", "ωB97M-V": -43.9, "PBE0-D3(BJ)": -41.5, "r²SCAN-D4": -46.1, "ωB97M(2)": -40.4}, {"member": "Zr(OiPr)4", "ωB97M-V": -48.2, "PBE0-D3(BJ)": -46.5, "r²SCAN-D4": -51.2, "ωB97M(2)": -44.8}, {"member": "Hf(OiPr)4", "ωB97M-V": -46.9, "PBE0-D3(BJ)": -45.8, "r²SCAN-D4": -50.4, "ωB97M(2)": -42.7}, {"member": "Si(OiPr)4", "ωB97M-V": -29.7, "PBE0-D3(BJ)": -29.8, "r²SCAN-D4": -34.9, "ωB97M(2)": -29.2, "CCSD(T)": -28.7}, {"member": "Ge(OiPr)4", "ωB97M-V": -18.2, "PBE0-D3(BJ)": -19.0, "r²SCAN-D4": -23.6, "ωB97M(2)": -16.6}, {"member": "Sn(OiPr)4", "ωB97M-V": -24.1, "PBE0-D3(BJ)": -24.7, "r²SCAN-D4": -30.6, "ωB97M(2)": -24.4}], "agreement": {"margin": 4.0, "all methods": {"on_each_member's_sign": {"agree": 6, "disagree": 0}, "on_each_pair's_order": {"agree": 13, "disagree": 0, "too_close_to_tell": 2}}, "PBE0-D3(BJ) against ωB97M-V": {"on_each_member's_sign": {"agree": 6, "disagree": 0}, "on_each_pair's_order": {"agree": 13, "disagree": 0, "too_close_to_tell": 2}, "mean_difference": 0.617, "mean_absolute_difference_as_percent_of_the_mean_size": 3.2, "mean_absolute_difference_in_changes_between_members_as_percent_of_their_mean_size": 10.4}, "r²SCAN-D4 against ωB97M-V": {"on_each_member's_sign": {"agree": 6, "disagree": 0}, "on_each_pair's_order": {"agree": 13, "disagree": 0, "too_close_to_tell": 2}, "mean_difference": -4.3, "mean_absolute_difference_as_percent_of_the_mean_size": 12.2, "mean_absolute_difference_in_changes_between_members_as_percent_of_their_mean_size": 13.1}, "ωB97M(2) against ωB97M-V": {"on_each_member's_sign": {"agree": 6, "disagree": 0}, "on_each_pair's_order": {"agree": 13, "disagree": 0, "too_close_to_tell": 2}, "mean_difference": 2.15, "mean_absolute_difference_as_percent_of_the_mean_size": 6.4, "mean_absolute_difference_in_changes_between_members_as_percent_of_their_mean_size": 14.3}}}, {"quantity": "the saddle point's enthalpy over the separate reactants at 298 K, in kJ/mol", "methods_and_checks": ["Single points, in Gaussian bases, on PBE0-D3(BJ) structures, with shared vibrational and spin–orbit terms. CCSD(T) is in a triple-zeta basis, with MP2's correction to quadruple zeta. A member may never have been made. The check that follows covers only the members that are marked as within it. A check on 9 measured activation energies (of β-hydride elimination from alkyls of B, Al and Ga, and of the decay of SiH4, Si2H6 and GeH4) missed its marks, as only 5 gave a saddle in PBE0. With ωB97M-V added for such saddles, 9 of the same cases give one, and ωB97M-V is off by a mean of 10 kJ/mol (6.3%), and most on Si2H6, whose saddle lies under its products. Its changes between like molecules are 83% off, and too few are clear for a verdict. Any complex of the two reactants isn't calculated here. Where a Lewis acid meets a base such as NH3 or H2O, the barrier from their complex can be higher by 100 kJ/mol or more."], "members": [{"member": "Ti(OiPr)4", "note": "The saddle lies below the separate reactants, which first bind to each other.", "ωB97M-V": -26.1, "PBE0-D3(BJ)": -24.9, "r²SCAN-D4": -37.3, "ωB97M(2)": -25.5}, {"member": "Zr(OiPr)4", "note": "The saddle lies below the separate reactants, which first bind to each other.", "ωB97M-V": -47.0, "PBE0-D3(BJ)": -46.3, "r²SCAN-D4": -56.9, "ωB97M(2)": -43.0}, {"member": "Hf(OiPr)4", "note": "The saddle lies below the separate reactants, which first bind to each other. In enthalpy the saddle lies below the separate products, so parting those takes more than this barrier.", "ωB97M-V": -46.9, "PBE0-D3(BJ)": -45.5, "r²SCAN-D4": -53.8, "ωB97M(2)": -43.2}, {"member": "Si(OiPr)4", "ωB97M-V": 48.1, "PBE0-D3(BJ)": 50.0, "r²SCAN-D4": 40.2, "ωB97M(2)": 54.9}, {"member": "Ge(OiPr)4", "ωB97M-V": 21.0, "PBE0-D3(BJ)": 21.3, "r²SCAN-D4": 8.5, "ωB97M(2)": 26.2}, {"member": "Sn(OiPr)4", "note": "The saddle lies below the separate reactants, which first bind to each other. In enthalpy the saddle lies below the separate products, so parting those takes more than this barrier.", "ωB97M-V": -30.6, "PBE0-D3(BJ)": -31.3, "r²SCAN-D4": -44.3, "ωB97M(2)": -28.7}], "agreement": {"margin": 4.0, "all methods": {"on_each_member's_sign": {"agree": 6, "disagree": 0}, "on_each_pair's_order": {"agree": 13, "disagree": 0, "too_close_to_tell": 2}}, "PBE0-D3(BJ) against ωB97M-V": {"on_each_member's_sign": {"agree": 6, "disagree": 0}, "on_each_pair's_order": {"agree": 14, "disagree": 0, "too_close_to_tell": 1}, "mean_difference": 0.8, "mean_absolute_difference_as_percent_of_the_mean_size": 2.8, "mean_absolute_difference_in_changes_between_members_as_percent_of_their_mean_size": 2.5}, "r²SCAN-D4 against ωB97M-V": {"on_each_member's_sign": {"agree": 6, "disagree": 0}, "on_each_pair's_order": {"agree": 14, "disagree": 0, "too_close_to_tell": 1}, "mean_difference": -10.3, "mean_absolute_difference_as_percent_of_the_mean_size": 28.3, "mean_absolute_difference_in_changes_between_members_as_percent_of_their_mean_size": 7.2}, "ωB97M(2) against ωB97M-V": {"on_each_member's_sign": {"agree": 6, "disagree": 0}, "on_each_pair's_order": {"agree": 13, "disagree": 0, "too_close_to_tell": 2}, "mean_difference": 3.7, "mean_absolute_difference_as_percent_of_the_mean_size": 10.1, "mean_absolute_difference_in_changes_between_members_as_percent_of_their_mean_size": 6.0}}}]}